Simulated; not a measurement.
{"formula": "CrBAsO", "space_group": "Pmc2_1", "property": "band gap", "method": {"name": "HSE06, without phonons or spin–orbit coupling", "program": "dft", "known_error": "In our tests HSE06 left no gap in two magnets that are measured to have one of about 1 eV or more."}, "notes": ["The calculation keeps the crystal's symmetry, so it could miss a gap that needs orbitals or charges to order, or atoms to pair.", "The remaining notes are on the crystal's structure and ground state.", "r²SCAN can give a metal moments that are too large, or that the real one lacks, and can choose the wrong order."], "caution": "The crystal's structure or ground state is in some doubt; see the notes after the results.", "structure": {"cell": {"a": 2.586, "b": 6.524, "c": 5.717}, "sites": [["Cr", "2a", 0, 0.068, 0], ["B", "2b", 0.5, 0.3359, 0.4033], ["As", "2b", 0.5, 0.3598, 0.7726], ["O", "2a", 0, 0.2268, 0.3341]], "relaxed_in": "r²SCAN", "starting_structure": "a calculated one from the Open Quantum Materials Database"}, "values": {"band_gap_eV": 0.0}, "ground_state": {"method": "r²SCAN", "program": "dft", "energy_above_hull_meV_per_atom": 591, "band_gap_eV": 0.0, "magnetic_order": "antiferromagnetic"}, "notes_on_the_results": {"notes": ["The bands touch, cross or nearly do, so any gap is under 0.05 eV.", "The band edges aren't followed once the gap has closed, so how far the bands overlap or have crossed is unknown.", "The remaining notes are on the crystal's structure and ground state.", "Another structure of this formula, one from OQMD in space group Pmc2_1 too but with its atoms arranged differently, lies 97 meV per atom below the crystal.", "The ground state's bands, in r²SCAN, touch or overlap only slightly, and that functional can close a real gap."]}, "run_times": {"this_property": ["HSE06 single point with band energies (16 atoms, 72 k-points, bands at 7 k-points, spin-polarised): 6.0 min on 16 vCPUs (AMD EPYC).", "PBEsol+U single point (16 atoms, 3×3×3 k-mesh, spin-polarised): 9 s on 4 vCPUs (AMD EPYC).", "HSE06 single point (16 atoms, 72 k-points, spin-polarised): 2.4 min on 16 vCPUs (AMD EPYC).", "Together these used 2.3 vCPU-hours."]}}